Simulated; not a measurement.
{"formula": "Pa2Ru3Si", "space_group": "R-3m", "property": "relaxed structure and formation energy", "method": {"name": "r²SCAN", "program": "dft", "known_error": "On compounds of Pa to Cm in our tests, with or without rVV10, it missed over 50 measured formation enthalpies by 0.07 to 0.08 eV per atom and 147 volumes by 2.2% on average. Its competing phases and elements may have used any of our builds. Put on one zero, their energies agreed within 0.13 meV per atom in nine of ten, but about one magnetic run in fifty ended in another state."}, "notes": ["A learned potential took the relaxation's first steps, and DFT finished it. No distortion of lower symmetry was looked for, except any that an order of spins or orbitals brings, so the crystal may be unstable against one.", "The values with spin–orbit coupling rest on a further run, with no atom moved. All the others leave it out. With Pa to Cm we haven't tested the coupling's effect on the formation energy against measurement, and it can differ much between functionals and between programs.", "The hull is built from a list of measured and predicted phases of these elements, in the same method. Most of those were relaxed by a learned potential and then loosely by DFT, which in a few left the potential's cell as it was.", "In our tests the cohesive energies of 22 transition metals missed by 0.4 eV per atom on average, and a compound carries its elements' errors in proportion.", "In our tests the cohesive energies of Th to Cm missed by up to 1 eV per atom.", "The states at the Fermi level are averaged over about 0.1 eV.", "Our list of phases has no other structure of this formula, so none was compared.", "Few compounds of Pa have been made, so a missing competing phase is likelier than usual.", "Protactinium has no stable isotope, so this crystal is radioactive.", "DFT can miss strong correlation in the 5f bands of protactinium, so the real states at the Fermi level may be quite different."], "values": {"formation_energy_eV_per_atom": -0.718, "energy_above_hull_meV_per_atom": 0, "cohesive_energy_eV_per_atom": 6.77, "band_gap_eV": 0.0, "states_at_fermi_level_per_eV_per_atom": 1.04, "unenhanced_sommerfeld_coefficient_mJ_per_K2_per_mol_of_atoms": 2.44, "density_g_per_cm3": 12.88, "volume_Å3_per_atom": 17.05, "magnetic_order": "none", "formation_energy_with_spin_orbit_eV_per_atom": -0.741, "band_gap_with_spin_orbit_eV": 0.0, "states_at_fermi_level_with_spin_orbit_per_eV_per_atom": 1.03, "dimensions_of_bonding": 3, "is_polar": false, "nearest_neighbours_Å": {"Ru–Si": 2.48, "Pa–Ru": 2.83}, "neighbours": {"Pa": "9 Ru (3 at 2.83 and 6 at 3.15 Å), 4 Pa (1 at 2.89 and 3 at 3.35 Å) and 3 Si at 3.27 Å", "Ru": "2 Si at 2.48 Å (180° apart), 4 Ru at 2.80 Å and 6 Pa (2 at 2.83 and 4 at 3.15 Å)", "Si": "6 Ru at 2.48 Å and 6 Pa at 3.27 Å [icosahedron]"}, "lowest_mixture_of_other_formulas": [{"formula": "PaRu", "space_group": "Cmcm", "share_of_atoms": 0.389, "formation_energy_eV_per_atom": -0.627, "structure_is_by_analogy": true}, {"formula": "Pa2Ru5Si2", "space_group": "P4/mmm", "share_of_atoms": 0.375, "formation_energy_eV_per_atom": -0.684, "structure_is_from": "Alexandria"}, {"formula": "Pa4Ru7Si6", "space_group": "Im-3m", "share_of_atoms": 0.236, "formation_energy_eV_per_atom": -0.871, "structure_is_from": "Alexandria"}], "energy_above_that_mixture_meV_per_atom": -13}, "structure": {"cell": {"a": 5.604, "c": 11.283}, "sites": [["Pa", "6c", 0, 0, 0.3721], ["Ru", "9d", 0.5, 0, 0.5], ["Si", "3a", 0, 0, 0]], "relaxed_in": "r²SCAN", "before_relaxation": {"source": "a calculated one from the Alexandria database", "space_group": "R-3m", "cell": {"a": 5.627, "c": 11.375}, "sites": [["Pa", "6c", 0, 0, 0.3726], ["Ru", "9d", 0.5, 0, 0.5], ["Si", "3a", 0, 0, 0]]}}, "notes_on_the_results": {"notes": ["The formation energy is relative to tetragonal Pa, hcp Ru and diamond Si.", "The relaxed crystal is itself among the listed phases, one from Alexandria.", "No lower state came from starting with parallel or opposed spins. The first, coarse run had moments, which died in the relaxation."]}, "run_times": {"relaxation_and_ground_state": ["The learned potential PET-MAD, first guess at the structure, which DFT may not use (6 atoms): 24 s on 4 vCPUs (Intel Xeon).", "r²SCAN single point, 12 runs: from 11 s (6 atoms, 80 k-points, spin-polarised) to 42 s (12 atoms, 242 k-points, spin-polarised, light settings) on 4 vCPUs (Intel Xeon), summing to 4.8 min.", "r²SCAN single point, 5 runs (12 atoms, spin-polarised, light settings): from 15 s to 45 s (both of those: 256 k-points) on 16 vCPUs (Intel Xeon), summing to 2.3 min.", "r²SCAN relaxation, 2 runs (6 atoms, 500 k-points, spin-polarised, 6 steps): 7 to 15 s each on 16 vCPUs.", "r²SCAN single point with band energies (6 atoms, 484 k-points, bands at 247 k-points): 30 s on 4 vCPUs (Intel Xeon).", "r²SCAN single point with density of states (6 atoms, 175 k-points, 1,400-point k-mesh for the density of states): 15 s on 4 vCPUs (Intel Xeon).", "r²SCAN+SOC single point with density of states (6 atoms, 175 k-points, 1,400-point k-mesh for the density of states): 23 s on 16 vCPUs (Intel Xeon).", "Together these used 73 vCPU-minutes."]}}